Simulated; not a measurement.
{"formula": "Zr3Al", "space_group": "Pm-3m", "property": "relaxed structure and ground state", "method": {"name": "AM05", "program": "VASP 6.6.1", "in_general": "The crystal is relaxed with density functional theory in VASP, a plane-wave PAW code, using AM05, a GGA functional, with spin. DFT starts from a learned potential's guess (PET-MAD or PET-OMat) where that lies near the starting structure, and from the starting structure too where the guess goes far. A few collinear magnetic orders are tried wherever a moment survives, and the relaxation keeps the starting symmetry unless such an order lowers it. All this is at 0 K, for perfectly ordered crystals, without zero-point energy, spin–orbit coupling, a Hubbard U or long-range dispersion forces. VASP gives the energies, forces and stresses, and our own optimiser moves the atoms and the cell, with the stress corrected for the finite cutoff."}, "values": {"volume_Å3_per_atom": 20.29, "density_g_per_cm3": 6.15, "band_gap_eV": 0.0, "magnetic_order": "none"}, "structure": {"cell": {"a": 4.33}, "sites": [["Zr", "3c", 0, 0.5, 0.5], ["Al", "1a", 0, 0, 0]], "relaxed_in": "AM05", "starting_structure": "a calculated one from the Materials Project", "before_relaxation": {"space_group": "Pm-3m", "cell": {"a": 4.377}, "sites": [["Zr", "3c", 0, 0.5, 0.5], ["Al", "1a", 0, 0, 0]]}}, "notes_on_the_results": {"notes": ["Relaxed Zr₃Al: space group Pm-3m, 4 atoms in the primitive cell, 20.29 Å³ per atom, 6.15 g/cm³", "Neighbours: Zr has 8 Zr at 3.06 Å and 4 Al at 3.06 Å [cuboctahedron]. Al has 12 Zr at 3.06 Å [cuboctahedron].", "Elemental Zr couldn't be calculated in AM05, so there is no formation energy.", "Magnetism: no moments. No lower state came from starting with parallel or opposed spins.", "Band gap (AM05): none, so it is a metal. The density of states at the Fermi level, averaged over about 0.1 eV, is 0.66 per eV per atom."]}, "run_times": {"this_calculation": ["VASP, AM05 single point, 5 runs (light settings): from 8 s (4 atoms, 250 k-points) to 40 s (8 atoms, 5×5×5 k-mesh, spin-polarised) on 16 vCPUs, summing to 1.7 min.", "The learned potential PET-OMat, finite-difference Hessian to precondition DFT's relaxation, 2 runs (4 atoms): 9 to 13 s each on 4 vCPUs (AMD EPYC).", "VASP, AM05 relaxation, 2 runs (4 atoms): 38 s (256 k-points, 4 steps) and 62 s (1,372 k-points, 3 steps) on 16 vCPUs (AMD EPYC).", "VASP, AM05 single point, with its SCF unconverged, 4 runs (8 atoms, 216 k-points, spin-polarised, light settings): 17 to 20 min each on 16 vCPUs, summing to 75 min.", "VASP, check of an input that wasn't run, unfinished, 2 runs: 1 to 2 s each on 16 vCPUs (Intel Xeon).", "VASP, AM05 single point with band energies (4 atoms, 9×9×9 k-mesh, bands at 68 k-points): 29 s on 16 vCPUs (AMD EPYC).", "Together these used 21 vCPU-hours."]}}